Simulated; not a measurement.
{"property": "migration barrier of a dopant or an impurity", "host": "CaF2", "host_structure": "fluorite-type", "guest": "Cu", "defect": "interstitial Cu", "charge": 2, "unpaired_electrons": 1, "choice_of_charge": "A rough first look in r²SCAN tried the charges +2, +1 and 0. This one was taken as the lowest of those over part of the gap. It needn't be the stable one at a given Fermi level.", "definition": "The highest point of the lowest path that was found on which the guest can travel without end in at least one direction, counted from the defect's lowest form (a form is a relaxed local minimum), at a fixed charge and spin. As for diffusion in equilibrium, the path needn't pass through that form, though a guest that starts there has to get out of it first. The guest may take a host atom's site while that atom stays beside it (within 3.3 Å for the lowest form, unless the path has a lower one, and about 4.7 Å on the way, or 0.3 Å more in the larger cell). It leaves out the energy to form the defect, and any trapping at others.", "method": "Plane-wave PAW DFT in our DFT code, on the host's r²SCAN lattice, with the supercell fixed and all atoms free. Forms were relaxed from many starts and joined by climbing-image elastic bands, in r²SCAN at 420 eV, in 81 sites with one mean-value k-point. The search then went on from its low forms and hops in 324 sites with the Γ point. In all it took 130 relaxations and 110 bands in r²SCAN. r²SCAN's barrier is from single points on the deciding structures, at 520 eV with one mean-value k-point. HSE06's adds to each of those the change from r²SCAN to HSE06 in the 81-site cell, where both relaxed the forms and the bands. HSE06 had no search of its own. The number of unpaired electrons was held, and a path on which it changes could be lower. A charged cell has a uniform background, and no correction, which would nearly cancel in a barrier. There is no zero-point, thermal, spin–orbit or added dispersion term.", "known_errors": "Against measured barriers of interstitials, r²SCAN missed 13 in covalent semiconductors, mostly silicon, by 0.11 eV on average (at worst 0.75 too low); 5 of H, Li and He in TiO₂, SnO₂ and In₂O₃ by 0.42 eV on average (at worst 1.15 too low); and 10 loosely measured ones, most in nitrides, by 0.43 eV on average (at worst 1.15 too low). HSE06 did about as well. None was of a halogen or in HfO₂, ZrO₂ or Al₂O₃, and a measured barrier can include trapping or be along a harder direction. The search can miss a lower form or path. A second one, with other random starts and twice the effort, moved 3 of 97 barriers by over 0.1 eV. VASP, on the same structures, came within 0.02 eV of 18 r²SCAN barriers of closed-shell defects in hosts with a gap, on average, and 0.11 at worst.", "migration_barrier_eV": {"r2SCAN": 2.04, "HSE06": 1.98}, "r2SCAN_barrier_is_for_travel": "in all three dimensions", "directions": {"about": "These are r²SCAN's as relaxed, and those by extent count from form A. Directions and planes are in the conventional cell, and stand for their equivalents, which together may span more dimensions than one path does. All but the lowest had a lighter search, and so are upper bounds.", "r2SCAN_barriers_by_extent_of_travel_eV": {"in all three dimensions": 2.04}}, "path": {"about": "Structures and energies here are r²SCAN's as relaxed, before the final single points, and energies count from form A. A letter stands for all of a form's copies by symmetry, and a hop may be taken either way. Up to five of the lowest forms are listed, with those on the path. Other atoms than those named may lie well off their sites.", "forms": {"A": {"r2SCAN_energy_eV": 0.0, "is": "Cu between the sites. Nearest to the guest are 4 F at 1.95 Å and 4 F at 2.42 Å."}, "B": {"r2SCAN_energy_eV": 0.07, "is": "Cu between the sites. Nearest to the guest are 2 F at 1.90 Å and 6 F at 2.24 to 2.32 Å."}, "C": {"r2SCAN_energy_eV": 1.4, "is": "Cu 0.8 Å from a site of Ca, with a displaced Ca atom 3.0 Å from it. Nearest to the guest are 4 F at 1.88 to 1.95 Å."}, "D": {"r2SCAN_energy_eV": 1.59, "is": "Cu on a site of F, with a displaced F atom 4.1 Å from it. Nearest to the guest are 4 F at 1.84 to 1.93 Å."}, "E": {"r2SCAN_energy_eV": 1.7, "is": "Cu 0.6 Å from a site of F, with a displaced F atom 1.8 Å from it. Nearest to the guest are 5 F at 1.84 to 2.12 Å."}, "F": {"r2SCAN_energy_eV": 2.01, "is": "Cu 1.0 Å from a site of F, with a displaced F atom 1.8 Å from it. Nearest to the guest are 5 F at 1.78 to 1.98 Å."}}, "hops": [{"hop": 1, "between": ["A", "D"], "largest_moves": "Cu by 2.3 Å, F by 1.6 Å and F by 1.6 Å", "r2SCAN_energies_along_it_eV": [0.0, 0.07, 0.12, 0.49, 1.01, 1.84, 2.04, 1.88, 1.67, 1.59], "is_the_highest": true, "its_moments_or_occupations_change_on_the_way": true}, {"hop": 2, "between": ["D", "D"], "largest_moves": "F by 2.0 Å and F by 2.0 Å", "r2SCAN_energies_along_it_eV": [1.59, 1.65, 1.82, 1.83, 1.82, 1.65, 1.59]}], "a_sequence_of_hops_that_repeats": [1, 2, 1], "at_the_highest_saddle": "Nearest to the guest are 4 F at 1.78 to 1.93 Å."}, "r2SCAN_as_relaxed_by_sites_in_the_supercell_eV": {"81": 2.24, "324": 2.04, "81, for the larger cell's form and saddle": 2.27}, "structures": {"about": "The cells are the host's r²SCAN ones. The atoms are those within 4.5 Å of the guest, in Å from it, as r²SCAN relaxed them. The saddle needn't lie beside the lowest form.", "space_group": "Fm-3m (225)", "conventional_cell_ang": [[5.439, 0.0, 0.0], [0.0, 5.439, 0.0], [0.0, 0.0, 5.439]], "supercell_ang": [[0.0, 0.0, 16.316], [16.316, 0.0, 0.0], [0.0, 16.316, 0.0]], "lowest_form": ["Cu 0.00 0.00 0.00", "F -1.08 1.08 -1.21", "F 1.08 -1.08 1.21", "F 1.09 -1.08 -1.21", "F -1.08 1.08 1.21", "F -1.43 -1.43 1.33", "F -1.43 -1.43 -1.33", "F 1.43 1.43 1.33", "F 1.43 1.43 -1.33", "Ca -2.93 -0.13 0.00", "Ca -0.13 -2.93 0.00", "Ca 0.13 2.93 0.00", "Ca 2.93 0.13 0.00", "Ca 0.00 0.00 2.97", "Ca 0.00 0.00 -2.97", "F -3.97 1.34 -1.37", "F -3.97 1.34 1.37", "F -1.34 3.97 1.37", "F 1.34 -3.97 1.37", "F -1.34 3.97 -1.38", "F 1.34 -3.97 -1.37", "F 3.97 -1.34 1.37", "F 3.97 -1.34 -1.37", "F 1.39 -1.39 4.04", "F -1.39 1.39 -4.04", "F -1.39 1.39 4.04", "F 1.39 -1.39 -4.05"], "highest_saddle": ["Cu 0.00 0.00 0.00", "F 0.40 0.41 1.69", "F 0.33 0.33 -1.78", "F -1.84 0.49 0.31", "F 0.49 -1.84 0.31", "Ca 2.20 -1.17 -1.15", "Ca -1.17 2.20 -1.15", "Ca -1.14 -1.14 2.27", "F 2.91 0.43 0.33", "F 0.42 2.92 0.33", "F -2.23 -2.23 0.55", "F 0.56 -2.28 -2.30", "F -2.28 0.56 -2.30", "Ca 1.98 1.98 1.83", "F -2.22 -2.22 -2.21", "Ca -0.93 -3.65 -0.93", "Ca -3.65 -0.93 -0.93", "Ca -0.96 -0.96 -3.66", "F -0.15 -0.14 3.95", "F 3.15 0.41 -2.38", "F 0.41 3.16 -2.38", "F 3.20 -2.37 0.42", "F -2.37 3.20 0.42", "F 0.40 -2.52 3.09", "F -2.52 0.40 3.09", "F 3.02 0.46 3.16", "F 0.46 3.03 3.16"]}, "warnings_in_any_run_including_those_set_aside": {"cutoff_below_recommended": "The cutoff of 420 eV is below the recommended 500 eV.", "changed_orbitals": "An atom's p, d or f electrons moved to other orbitals or atoms between two SCF runs.", "lost_moment": "An atom or the cell lost its initial magnetic moment.", "changed_spin": "The magnetic moment of an atom or the cell changed by 0.4 Bohr magnetons between two SCF runs.", "barrier_in_doubt": "The path is highest at an end point, so it has no barrier, to the accuracy of force_tolerance.", "neb_end_point": "The first end point is at least 0.064 eV higher than another geometry on the same side of the energy maximum, so the barrier from this end point is underestimated.", "neb_electronic_states": "The barrier may be based on energies from two different electronic states."}, "run_times": ["a first look at one charge, with several r²SCAN relaxations side by side, in our DFT code (82 atoms): 287 s on 16 vCPUs (AMD EPYC).", "a stretch of the search, which is many r²SCAN relaxations and elastic bands, in our DFT code, 4 runs (82 atoms): 617 to 6,363 s each on 16 vCPUs (AMD EPYC).", "r²SCAN single point, in our DFT code, 2 runs (82 atoms): 26 to 30 s each on 16 vCPUs (AMD EPYC).", "a stretch of the search, which is many r²SCAN relaxations and elastic bands, in our DFT code, 4 runs (325 atoms): 3,213 to 6,385 s each on 32 vCPUs (AMD EPYC).", "r²SCAN single point, at the higher cutoff and on the finer mesh, in our DFT code, 5 runs (325 atoms): 357 to 510 s each on 16 vCPUs (AMD EPYC).", "relaxations in r²SCAN and then in HSE06, in our DFT code, 2 runs (82 atoms): 161 to 181 s each on 16 vCPUs (AMD EPYC).", "elastic bands in r²SCAN and then in HSE06, with their ends' relaxations, in our DFT code, 3 runs (82 atoms): 1,272 to 1,701 s each on 16 vCPUs (AMD EPYC).", "HSE06 single point, in our DFT code (82 atoms): 145 s on 16 vCPUs (AMD EPYC)."]}